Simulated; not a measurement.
{"material": "amorphous Ta₅₉Sr₁₈Zr₁₈Si₅ oxide", "nominal_atomic_percent": {"O": 67.9, "Si": 1.61, "Sr": 5.78, "Ta": 18.94, "Zr": 5.78}, "how_its_cells_were_made": "The learned potential PET-MAD-S 1.6 cooled 6 melts of about 101 atoms (starting temperature 3800 to 4500 K) at 83 to 99 K/ps, with its pressure corrected to DFT's, to 45% of their starting temperature, and then to 300 K in a few ps. VASP, in r²SCAN+rVV10 without spin, then relaxed each glass's atoms and volume at 0 K. Springs kept the hot anions from pairing. So fast a quench leaves more disorder than a real glass has, and the composition may really crystallise or unmix.", "cell": "Number 4 of 6. One cell's values scatter about the glass's.", "atoms_in_the_cell": {"O": 66, "Si": 2, "Sr": 5, "Ta": 18, "Zr": 6}, "structure": {"method": "A learned potential's quench, last relaxed in r²SCAN+rVV10 by our DFT code.", "cubic_cell_side_angstrom": 11.142, "positions_angstrom": {"O": [[8.11, 9.48, 9.61], [3.62, 5.99, 10.47], [3.94, 0.44, 0.77], [3.17, 0.19, 9.27], [5.13, 0.65, 5.83], [1.09, 2.48, 8.99], [5.18, 4.18, 1.5], [8.86, 3.64, 3.42], [6.21, 2.67, 4.41], [10.55, 10.34, 0.04], [8.0, 4.47, 5.97], [5.33, 9.6, 10.82], [1.87, 9.57, 1.52], [4.44, 6.19, 2.8], [1.93, 5.95, 1.99], [2.53, 1.9, 5.19], [10.56, 4.54, 7.72], [1.02, 8.1, 3.71], [3.82, 4.37, 4.53], [5.99, 0.05, 8.54], [8.12, 7.13, 5.32], [5.37, 1.93, 10.48], [0.85, 10.7, 5.07], [10.41, 5.79, 4.23], [6.12, 7.24, 9.52], [7.1, 2.28, 7.53], [11.14, 1.97, 4.13], [3.97, 2.34, 3.04], [8.68, 7.02, 10.56], [4.84, 3.28, 6.7], [1.51, 8.51, 7.22], [8.4, 0.6, 0.06], [8.27, 6.2, 2.55], [10.68, 10.43, 2.89], [0.04, 10.27, 8.73], [3.81, 9.43, 6.49], [0.22, 6.81, 9.43], [8.01, 0.89, 5.27], [9.96, 4.75, 10.49], [6.09, 7.25, 1.14], [3.57, 7.19, 7.99], [7.57, 4.81, 0.73], [5.48, 4.39, 8.99], [3.38, 9.94, 3.89], [8.15, 9.32, 1.4], [7.91, 4.77, 8.59], [10.57, 2.04, 1.2], [1.46, 3.45, 3.1], [2.2, 8.8, 10.06], [10.45, 7.29, 1.51], [9.43, 1.88, 9.09], [5.64, 5.8, 6.76], [5.44, 8.12, 4.48], [6.52, 5.36, 3.98], [10.74, 4.82, 1.77], [9.51, 9.47, 5.24], [9.28, 7.75, 7.73], [3.04, 7.05, 5.49], [8.56, 10.74, 7.46], [10.79, 1.45, 6.61], [6.09, 10.82, 3.57], [2.98, 3.19, 0.75], [8.86, 0.89, 2.93], [6.45, 1.85, 1.81], [1.83, 0.77, 2.76], [6.66, 9.65, 6.2]], "Si": [[1.65, 1.96, 3.82], [3.0, 8.04, 6.75]], "Sr": [[1.42, 4.67, 10.53], [7.63, 2.88, 10.45], [1.95, 0.21, 7.11], [3.61, 8.01, 0.9], [1.53, 0.51, 0.14]], "Ta": [[6.94, 0.48, 6.94], [4.95, 9.84, 4.89], [6.59, 4.17, 7.35], [9.32, 10.73, 1.4], [4.79, 0.12, 10.03], [4.58, 2.15, 1.15], [7.07, 1.25, 3.5], [0.83, 8.55, 8.99], [1.48, 9.97, 3.25], [8.49, 5.41, 4.43], [8.36, 8.67, 6.36], [0.35, 6.6, 2.85], [4.43, 2.53, 5.09], [10.72, 2.68, 8.01], [4.76, 6.14, 9.04], [9.23, 5.83, 0.74], [10.52, 3.12, 2.64], [6.32, 5.66, 2.04]], "Zr": [[10.12, 0.24, 4.84], [3.31, 4.47, 2.49], [7.06, 8.51, 10.9], [9.52, 5.97, 8.76], [9.36, 10.94, 9.48], [4.77, 6.23, 4.92]]}}, "density": {"method": "The volume that VASP's r²SCAN+rVV10 gave after the learned potential's quench.", "known_error": "It was 4% from the measured density (root mean square) in 45 oxide glasses and dense films.", "g_per_cm3": 6.43}, "thermal_conductivity": {"method": "Calculated by the harmonic theory of Allen and Feldman, in r²SCAN+rVV10 without spin, by our plane-wave PAW DFT code. That relaxed the cell's atoms again at its volume, to 0.003 eV/Å, and found its force constants by perturbation theory, at 500 eV and Γ. They were interpolated to 4×4×4 wavevectors, with the long-ranged forces of the Born charges. A mode's diffusivity sums its couplings to the others by the heat flux, and we gave that sum's delta function a Gaussian's standard deviation of 1.1 meV, which is four spacings of the lower half of the modes. The modes have Bose–Einstein statistics, and the structure is frozen at every temperature. Anharmonicity, the long free paths of sound waves, any electrons' heat and a film's interfaces are left out.", "known_error": "It usually reads low, and it failed its check on films. For about 55 bulk oxide glasses at room temperature, it gave a median 0.8 of the measured value, and 0.65 to 1.1 for eight in ten. About a quarter of those were measured as diffusivities, which we multiplied by our own heat capacities. For 19 oxide and nitride films the median was 0.8 too, but that range was 0.5 to 1.6, and it predicted the changes between one laboratory's films no better than assuming none. In–Zn and In–Ga–Zn oxides read 0.45 to 0.75, and no oxide of Hf or Zr could be checked. Other temperatures are nearly unchecked, and the cold values can be much lower still, as Si₃N₄'s was at 100 K.", "at_300_k_w_per_m_k": 0.671, "along_x_y_and_z_at_300_k_w_per_m_k": [0.707, 0.675, 0.631], "by_temperature_w_per_m_k": {"100 K": 0.364, "150 K": 0.48, "200 K": 0.564, "250 K": 0.626, "300 K": 0.671, "400 K": 0.731, "500 K": 0.766, "600 K": 0.788}}, "dielectric_response": {"method": "Perturbation theory in r²SCAN+rVV10 by our DFT code, on a shifted 2×2×2 mesh, with the ions' part from the harmonic modes at Γ. One soft mode can dominate that part in a cell.", "known_error": "These weren't themselves checked against measurements. In 356 oxide cells both constants were a median 2% above those of a method in VASP, whose static constant erred by about 25% against measured oxides. That one was 1.6 to 1.8 times too high for five of nine films with much La or Zr, and only 0.4 to 0.6 of the four highest measured constants, those of Nb₂O₅, SrTa₂O₆, LaLuO₃ and a bismuth borate.", "electronic_dielectric_constant": 3.88, "static_dielectric_constant": 19.0, "mean_born_charges_e": {"O": -2.33, "Si": 3.71, "Sr": 2.75, "Ta": 5.6, "Zr": 5.34}}, "run_times": ["r²SCAN+rVV10 relaxation, perturbation theory with a field and Allen–Feldman sums in our DFT code (97 atoms): 539 s on 16 vCPUs (AMD EPYC)."]}